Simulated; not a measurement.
{"material": "amorphous Al₄₆Pb₂₃Ge₁₆Zr₁₅ oxide", "nominal_atomic_percent": {"Al": 18.11, "Ge": 6.3, "O": 60.63, "Pb": 9.06, "Zr": 5.91}, "how_its_cells_were_made": "The learned potential PET-MAD-S 1.6 cooled 6 melts of about 100 atoms (starting temperature 3300 to 3700 K) at 72 to 82 K/ps, with its pressure corrected to DFT's, to 45% of their starting temperature, and then to 300 K in a few ps. VASP, in r²SCAN+rVV10 without spin, then relaxed each glass's atoms and volume at 0 K. Springs kept the hot anions from pairing. So fast a quench leaves more disorder than a real glass has, and the composition may really crystallise or unmix.", "cell": "Number 3 of 6. One cell's values scatter about the glass's.", "atoms_in_the_cell": {"Al": 18, "Ge": 7, "O": 62, "Pb": 9, "Zr": 6}, "structure": {"method": "A learned potential's quench, last relaxed in r²SCAN+rVV10 by our DFT code.", "cubic_cell_side_angstrom": 11.22, "positions_angstrom": {"Al": [[4.85, 10.49, 9.24], [9.11, 0.08, 2.56], [11.21, 2.49, 9.88], [6.47, 5.03, 10.03], [5.51, 3.93, 3.59], [8.6, 5.84, 7.83], [8.2, 3.01, 3.36], [5.85, 7.36, 8.48], [6.31, 5.97, 5.68], [7.44, 9.31, 1.63], [6.13, 2.02, 10.66], [9.28, 7.72, 2.43], [8.56, 3.07, 9.03], [0.17, 6.12, 4.19], [0.5, 1.24, 1.8], [8.78, 7.69, 5.28], [10.48, 0.98, 7.43], [7.13, 5.71, 1.82]], "Ge": [[5.95, 1.73, 7.59], [10.2, 3.55, 5.87], [7.96, 1.1, 5.58], [5.9, 8.72, 4.31], [0.07, 9.52, 9.03], [0.38, 8.47, 6.32], [1.13, 4.86, 0.41]], "O": [[6.53, 2.51, 3.37], [7.57, 7.33, 2.32], [10.84, 0.06, 2.64], [3.9, 3.41, 3.22], [7.82, 2.52, 10.64], [5.47, 1.7, 1.03], [7.59, 11.11, 1.43], [0.69, 6.85, 5.71], [7.62, 4.68, 8.75], [5.55, 7.01, 4.43], [5.32, 6.35, 9.79], [0.13, 10.69, 7.71], [4.35, 2.33, 7.42], [10.89, 4.6, 1.29], [3.53, 7.72, 2.2], [7.57, 5.66, 0.08], [5.51, 5.21, 2.3], [0.8, 8.21, 8.06], [3.31, 10.85, 8.49], [9.83, 8.58, 6.36], [2.68, 4.49, 1.18], [9.98, 7.41, 0.86], [7.56, 2.36, 7.66], [8.05, 6.3, 6.11], [1.52, 2.38, 2.7], [9.85, 7.08, 3.96], [9.85, 6.46, 9.0], [1.18, 3.87, 10.16], [9.08, 2.0, 2.27], [3.37, 2.06, 10.76], [4.43, 9.41, 4.97], [5.87, 0.8, 9.23], [9.89, 3.84, 10.04], [9.65, 9.2, 9.55], [6.01, 9.55, 2.73], [6.12, 4.4, 5.11], [7.63, 7.34, 8.54], [8.73, 2.76, 5.07], [1.06, 9.85, 10.39], [9.17, 0.28, 6.48], [11.18, 2.19, 6.34], [7.44, 8.84, 5.17], [5.54, 9.06, 8.58], [8.99, 9.42, 2.52], [1.25, 1.44, 9.1], [2.01, 0.5, 1.11], [7.29, 8.66, 11.21], [7.9, 0.38, 3.98], [4.11, 0.62, 2.95], [10.92, 1.95, 0.36], [11.03, 4.42, 4.61], [1.22, 6.35, 2.81], [3.07, 5.51, 4.63], [1.53, 9.54, 5.59], [5.36, 6.53, 7.03], [9.76, 4.49, 7.24], [5.51, 3.58, 10.14], [4.18, 10.34, 10.85], [9.87, 1.79, 8.81], [6.32, 0.74, 6.13], [1.28, 6.47, 10.86], [8.25, 4.47, 2.4]], "Pb": [[8.01, 9.67, 7.78], [3.42, 7.33, 6.01], [3.49, 3.67, 9.14], [0.63, 5.76, 8.57], [4.81, 8.18, 0.23], [1.0, 8.13, 1.11], [2.83, 9.94, 3.36], [2.2, 3.23, 4.72], [2.33, 0.33, 6.73]], "Zr": [[3.31, 5.81, 2.7], [6.1, 0.64, 2.62], [3.33, 2.13, 1.62], [9.37, 3.41, 0.73], [2.38, 0.3, 10.31], [8.77, 7.46, 10.45]]}}, "density": {"method": "The volume that VASP's r²SCAN+rVV10 gave after the learned potential's quench.", "known_error": "It was 4% from the measured density (root mean square) in 45 oxide glasses and dense films.", "g_per_cm3": 5.17}, "thermal_conductivity": {"method": "Calculated by the harmonic theory of Allen and Feldman, in r²SCAN+rVV10 without spin, by our plane-wave PAW DFT code. That relaxed the cell's atoms again at its volume, to 0.003 eV/Å, and found its force constants by perturbation theory, at 500 eV and Γ. They were interpolated to 4×4×4 wavevectors, with the long-ranged forces of the Born charges. A mode's diffusivity sums its couplings to the others by the heat flux, and we gave that sum's delta function a Gaussian's standard deviation of 1.2 meV, which is four spacings of the lower half of the modes. The modes have Bose–Einstein statistics, and the structure is frozen at every temperature. Anharmonicity, the long free paths of sound waves, any electrons' heat and a film's interfaces are left out.", "known_error": "It usually reads low, and it failed its check on films. For about 55 bulk oxide glasses at room temperature, it gave a median 0.8 of the measured value, and 0.65 to 1.1 for eight in ten. About a quarter of those were measured as diffusivities, which we multiplied by our own heat capacities. For 19 oxide and nitride films the median was 0.8 too, but that range was 0.5 to 1.6, and it predicted the changes between one laboratory's films no better than assuming none. In–Zn and In–Ga–Zn oxides read 0.45 to 0.75, and no oxide of Hf or Zr could be checked. Other temperatures are nearly unchecked, and the cold values can be much lower still, as Si₃N₄'s was at 100 K.", "at_300_k_w_per_m_k": 0.677, "along_x_y_and_z_at_300_k_w_per_m_k": [0.647, 0.724, 0.661], "by_temperature_w_per_m_k": {"100 K": 0.326, "150 K": 0.462, "200 K": 0.559, "250 K": 0.628, "300 K": 0.677, "400 K": 0.74, "500 K": 0.776, "600 K": 0.798}}, "dielectric_response": {"method": "Perturbation theory in r²SCAN+rVV10 by our DFT code, on a shifted 2×2×2 mesh, with the ions' part from the harmonic modes at Γ. One soft mode can dominate that part in a cell.", "known_error": "These weren't themselves checked against measurements. In 356 oxide cells both constants were a median 2% above those of a method in VASP, whose static constant erred by about 25% against measured oxides. That one was 1.6 to 1.8 times too high for five of nine films with much La or Zr, and only 0.4 to 0.6 of the four highest measured constants, those of Nb₂O₅, SrTa₂O₆, LaLuO₃ and a bismuth borate.", "electronic_dielectric_constant": 3.65, "static_dielectric_constant": 14.2, "mean_born_charges_e": {"Al": 2.79, "Ge": 3.36, "O": -2.08, "Pb": 2.98, "Zr": 4.78}}, "run_times": ["r²SCAN+rVV10 relaxation, perturbation theory with a field and Allen–Feldman sums in our DFT code (102 atoms): 524 s on 16 vCPUs (AMD EPYC)."]}